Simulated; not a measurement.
{"formula": "YFeB2", "space_group": "Pnma", "property": "Bader charges", "method": {"name": "r²SCAN, with Bader's analysis of the density", "program": "our DFT code", "known_error": "In our tests on over 100 crystals, our DFT code's and VASP's mean charges of an element differed by 0.01 e in the median, and by about 0.3 e at most, in perchlorates, where our DFT code's match a calculation with all the electrons."}, "notes": ["A Bader charge is not an oxidation state: in a salt it's usually smaller, and in an alloy it also counts how the atoms share the space.", "Our own script averages the atoms' charges, and gives any maximum of the density on a bond between two like atoms of a non-metal or metalloid to those atoms.", "Electrons between the atoms, as in an electride, count as an atom's unless the density has a maximum there.", "The remaining notes are on the crystal's structure and ground state.", "r²SCAN puts the magnetic metals Cr, Fe and Co too low in energy beside many of their compounds, so one that has been made can seem unstable, most of all where that element is among its competing phases.", "r²SCAN can give a metal moments that are too large, or that the real one lacks, and can choose the wrong order."], "structure": {"cell": {"a": 5.865, "b": 5.213, "c": 6.188}, "sites": [["Y", "4c", 0.0065, 0.25, 0.1551], ["Fe", "4c", 0.1791, 0.25, 0.6832], ["B", "8d", 0.1252, 0.5834, 0.4564]], "relaxed_in": "r²SCAN", "starting_structure": "a calculated one, made by putting other elements into a structure from the Materials Project or the Crystallography Open Database and relaxing it with the learned potential PET-OMat"}, "values": {"mean_charges_e": {"Y": 1.61, "Fe": 0.11, "B": -0.86}, "mean_basin_volumes_Å3": {"Y": 13.5, "Fe": 12.8, "B": 10.5}}, "ground_state": {"method": "r²SCAN", "program": "our DFT code", "energy_above_hull_meV_per_atom": 61, "magnetic_order": "antiferromagnetic"}, "run_times": {"this_property": ["Our DFT code, r²SCAN single point with Bader charges (16 atoms, 490 k-points, spin-polarised): 83 s on 16 vCPUs (AMD EPYC)."]}}